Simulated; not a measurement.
{"formula": "CaMgHgF6", "space_group": "P4_2nm", "property": "band gap", "method": {"name": "HSE06, without phonons or spin–orbit coupling, but for the values that name the coupling", "program": "dft"}, "notes": ["The change that spin–orbit coupling makes to the gap is from HSE06 made self-consistent with it."], "values": {"band_gap_eV": 5.0, "gap_type": "indirect", "valence_top_at": "R", "conduction_bottom_at": "Γ", "least_direct_gap_eV": 5.35, "least_direct_gap_at": "Γ", "band_gap_with_spin_orbit_eV": 4.88, "least_direct_gap_with_spin_orbit_eV": 5.23}, "structure": {"cell": {"a": 5.02, "c": 10.211}, "sites": [["Ca", "2a", 0, 0, 0], ["Mg", "2a", 0, 0, 0.3353], ["Hg", "2a", 0, 0, 0.6692], ["F", "4c", 0.1816, 0.1816, 0.1839], ["F", "4c", 0.1869, 0.1869, 0.4815], ["F", "4c", 0.2187, 0.2187, 0.8392]], "relaxed_in": "r²SCAN", "starting_structure": "a calculated one from the Alexandria database"}, "ground_state": {"method": "r²SCAN", "program": "dft", "energy_above_hull_meV_per_atom": 61, "band_gap_eV": 3.61, "band_gap_with_spin_orbit_eV": 3.48, "magnetic_order": "none"}, "notes_on_the_results": {"on_the_method": {"known_error": "In our tests on ten ionic halides to which it gave 4 to 6 eV, HSE06 was 1.1 to 2.6 eV narrower than the measured band gap."}}, "run_times": {"this_property": ["HSE06 single point with band energies, 2 runs (18 atoms): 20 s (18 k-points, bands at 4 k-points) and 27 s (16 k-points, bands at 2 k-points) on 16 vCPUs (Intel Xeon).", "HSE06+SOC single point with band energies (18 atoms, 16 k-points, bands at 2 k-points): 2.8 min on 16 vCPUs (Intel Xeon).", "Together these used 58 vCPU-minutes."]}}